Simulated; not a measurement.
{"formula": "Eu2MgH6", "space_group": "P-3m1", "property": "band gap", "method": {"name": "HSE06, without phonons or spin–orbit coupling", "program": "our DFT code", "known_error": "In our tests on three rock-salt chalcogenides of divalent europium, HSE06's gap was 1 to 1.5 eV narrower than the measured one, and we have no test on its other compounds."}, "notes": ["The least direct gap is taken within one spin.", "With divalent europium this gap depends on the code: VASP's is usually about 0.3 eV narrower than our DFT code's.", "HSE06's band edges were sought on its k-mesh, at points where the ground state's bands lie at or near their edges, and where its own levels pointed to a narrower gap. So a place that symmetry doesn't fix is usually taken from those bands, and is only rough.", "HSE06 with spin–orbit coupling isn't set up here for magnets.", "Coordinates of k are in the reciprocal axes of the conventional cell.", "The remaining notes are on the crystal's structure and ground state.", "r²SCAN can make the volume of a compound of divalent Eu 5% too small.", "r²SCAN puts europium's filled 4f states too high, so the real gap may be much wider than r²SCAN's.", "r²SCAN can choose the wrong magnetic order, or give one to a crystal that really has none."], "values": {"band_gap_eV": 1.73, "gap_type": "indirect", "valence_top_at": "K", "conduction_bottom_at": "near k = (0, 0.49, 0.33)", "least_direct_gap_eV": 2.16, "least_direct_gap_at": "K", "band_gap_with_spin_orbit_eV": null}, "structure": {"cell": {"a": 5.382, "c": 4.068}, "sites": [["Eu", "2d", "1/3", "2/3", 0.2612], ["Mg", "1a", 0, 0, 0], ["H", "6i", 0.1797, 0.8203, 0.7627]], "relaxed_in": "r²SCAN", "starting_structure": "a calculated one from the Materials Project"}, "ground_state": {"method": "r²SCAN", "program": "our DFT code", "energy_above_hull_meV_per_atom": 7, "band_gap_eV": 0.44, "magnetic_order": "ferromagnetic"}, "notes_on_the_results": {"notes": ["Both edges belong to the majority spin."]}, "run_times": {"this_property": ["Our DFT code, HSE06 single point with band energies (9 atoms, 80 k-points, bands at 8 k-points, spin-polarised): 24 s on 16 vCPUs (AMD EPYC)."]}}